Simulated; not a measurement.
{"step": "Ni(CH3C(O)CHC(CH2)O)(acac)* → Ni(acac)* + CH3C(O)CHC(CH2)O*", "abbreviations": {"acac": "acetylacetonate, C5H7O2"}, "face": "NiSi(010)", "about": "Part of a network of reactions for the thermal atomic layer deposition of NiSi on itself. The slab was cut from the crystal at rev-vdW-DF2's lattice (a = 5.156, b = 3.364, c = 5.600 Å), and is 6.7 Å thick, with its lowest 40% of atoms held and Ni and Si outermost. In rev-vdW-DF2 its surface energy is 16% above that of the lowest face that was tried, (111), at chemical potentials midway between those of the film's equilibria with its two neighbouring solids. In rev-vdW-DF2's tests of this slab with Cl, CO and an adatom, a finer k-mesh than the energies' moved an energy of adsorption by up to 0.01 eV (0.9%), a wider cell (where the site was the same) by 0.05 eV (3.9%), and more held layers by 0.03 eV (2.3%), where the percentages are of those energies' mean size. Large adsorbates in the wide cell also shift the top atoms sideways, by up to 0.5 Å, which those tests don't cover. ", "method": "Plane-wave PAW DFT in our DFT code. rev-vdW-DF2 made the structures and vibrations, from starts that learned potentials proposed, and r²SCAN+rVV10, optB88-vdW and RPBE are single points on those structures. optB88-vdW is close kin to rev-vdW-DF2, so their agreement shows little, and RPBE has no dispersion, so it binds large fragments too weakly. A star marks what is adsorbed. Each fragment is alone in its cell on a clean face, where a film that grows is crowded and rough. Energies are electronic, with no zero-point energy unless they say so. The slab is Ni60Si60, with its lowest 48 atoms held, in a cell of 1.73 nm² by 25 Å, with a dipole correction. Its k-mesh is 2×2 shifted for structures and 3×3 shifted for energies, which are extrapolated from a Gaussian smearing of 0.2 eV. Each energy had a search for lower electronic states. rev-vdW-DF2's also tested for a magnet, and the other methods have spin only where it found one. Wavenumbers are with the slab held still, so by the reduced mass the stretch of a bond to one of its atoms is too low, by up to about half where that atom is much the lighter. Reactants and products are each at their lowest found, and apart, from runs that aren't among those timed here. Atoms count as bonded within 1.22 times the sum of their covalent radii plus 0.1 Å, and hollows of different stacking aren't told apart.", "search": "The learned potential PET-MAD began 32 scans, and refined the lowest, which it also tried at 24 other places. Another learned potential climbed from 32 copies of the lowest tops. DFT tried 2 of the lowest paths, and a lower one may exist. Moves between sites and conformers are taken to be faster than the step. One calculator jumped between all these structures, which is the likely cause of any warning on its trajectory's energy.", "known_errors": ["Against 15 barriers of small molecules on Ru, Rh, Ir and NiAl, derived from measurements (three are those of functionals that match molecular beams, one of them RPBE), the mean absolute error was 0.41 eV (46% of the mean size) in rev-vdW-DF2, 0.50 (55%) in r²SCAN+rVV10, 0.35 (39%) in optB88-vdW and 0.16 (18%) in RPBE. On average rev-vdW-DF2 put the 7 from the gas 0.56 eV (77%) too low, the 5 splittings on the surface 0.29 eV (31%) too low and the 3 recombinations 0.28 eV (22%) too high. In rev-vdW-DF2, 29 differences between them of over 0.2 eV (0.87 on average) were 58% off, and 86% had the right sign. So rev-vdW-DF2 missed our pass mark (0.2 eV and 25%, with differences under 50% off and 85% right in sign). RPBE met it. Trends between faces are barely tested. No measured case had a halogen, a precursor or a large ligand, or was on Mo or a silicide.", "In all 26 whole reactions that were checked against tabulated enthalpies (of metal halides, carbonyls and RuO₄), all four methods put the way from the gaseous precursor to the film too far uphill, by a mean 1.6 to 1.9 eV a molecule (47% to 57% of the mean size). Their spread doesn't show this error, and how it's shared among the steps is unknown.", "A random 162 steps were searched again on PET-MAD alone, about three times as hard and from another seed. In rev-vdW-DF2 its top was over 0.1 eV lower (about 14% of a typical barrier) in 24, and that much higher in 11. Only 10 of the lower ones were converged saddles that lead to the products, and those were at most 0.5 eV lower.", "As a test of the program alone, VASP made r²SCAN+rVV10 single points on the same structures for 1099 steps of smaller fragments without spin. Its barriers differed from our DFT code's by a mean 0.004 eV (0.6% of their mean size), and by at most 0.03."], "outcome": "The top is a saddle that was converged on DFT's forces, with a negative curvature along its mode. DFT relaxations from its two sides gave the structures before and after it. Those could stop at 0.05 eV/Å, so either may be a shelf and no true minimum.", "reaction_energy_eV": {"rev-vdW-DF2": -0.9, "r²SCAN+rVV10": -1.21, "optB88-vdW": -0.77, "signs": "differ, but only by RPBE's"}, "in_rev-vdW-DF2": {"apart": {"Ni(CH3C(O)CHC(CH2)O)(acac)*": "Ni to 2 Ni and 2 Si; C to 1 Si; O to 1 Si (×2); O to 1 Ni", "Ni(acac)*": "Ni to 4 Ni and 3 Si; C to 1 Si; O to 1 Si (×2); C to 1 Ni (×2)", "CH3C(O)CHC(CH2)O*": "C to 1 Si; O to 1 Si (×2); C to 1 Ni; C to 1 Ni and 1 Si"}, "along_the_path": {"before": {"eV_against_the_top_on_the_structures_mesh": -0.13, "parting_Ni1–O14_Å": 1.95, "bonded": "Ni to 2 Ni and 3 Si; C to 1 Si; O to 1 Si (×2); O to 1 Ni"}, "top": {"eV_against_the_top_on_the_structures_mesh": 0.0, "parting_Ni1–O14_Å": 2.08, "bonded": "Ni to 2 Ni and 3 Si; C to 1 Si; O to 1 Si (×3); O to 1 Ni"}, "after": {"eV_against_the_top_on_the_structures_mesh": -0.6, "parting_Ni1–O14_Å": 2.97, "bonded": "Ni to 3 Ni and 3 Si; C to 1 Si; O to 1 Si (×3)"}}, "at_the_top": {"bonds_to_the_slab_Å": {"Ni1–Si(s)": [2.29, 2.37, 2.48], "Ni1–Ni(s)": [2.44, 2.47], "C2–Si(s)": [1.99], "O6–Si(s)": [1.75], "O14–Si(s)": [2.19], "O20–Ni(s)": [2.05], "O28–Si(s)": [1.75]}, "own_bonds_Å": {"C2–C5": 1.46, "C5–O6": 1.32, "C5–C7": 1.41, "C7–C9": 1.41, "C9–C10": 1.5, "Ni1–O14": 2.08, "C9–O14": 1.3, "C15–C19": 1.5, "Ni1–O20": 2.02, "C19–O20": 1.27, "C19–C21": 1.43, "C21–C23": 1.38, "C23–C24": 1.49, "C23–O28": 1.33}, "bader_charge_e": -2.21, "bader_charges_e": {"Ni1": 0.21, "C2": -0.53, "C5": 0.65, "O6": -1.35, "C7": -0.06, "C9": 0.73, "C10": 0.0, "O14": -1.18, "C15": 0.01, "C19": 0.79, "O20": -1.15, "C21": -0.03, "C23": 0.63, "C24": 0.02, "O28": -1.36}, "work_function_eV": {"clean": 5.02, "with_it": 3.77}, "d_band_centre_of_the_bonded_atoms_when_clean_eV": -2.02, "largest_move_of_a_slab_atom_Å": 0.75, "wavenumbers_cm-1": "95i 35 43 65 74 89 99 111 119 120 130 144 148 154 176 182 192 193 213 230 238 324 327 364 370 401 433 437 500 502 518 535 612 633 635 669 741 792 796 902 914 932 938 970 990 992 1006 1007 1011 1013 1034 1161 1171 1235 1239 1324 1332 1337 1344 1353 1381 1400 1400 1405 1410 1420 1428 1435 1471 1491 1558 2860 2912 2917 2975 2982 2983 2994 3044 3048 3048 3058 3085 3102", "structure_Å": "Ni1 0.00 0.00 0.72; C2 2.27 4.40 1.89; H3 2.03 5.24 2.55; H4 3.33 4.12 1.92; C5 1.38 3.25 2.04; O6 1.84 2.07 1.65; C7 0.06 3.42 2.50; H8 -0.16 4.38 2.96; C9 -0.98 2.46 2.57; C10 -2.26 2.83 3.25; H11 -3.05 2.92 2.47; H12 -2.57 2.02 3.92; H13 -2.20 3.78 3.80; O14 -0.98 1.29 2.02; C15 2.14 -2.34 3.73; H16 1.95 -2.75 4.73; H17 2.60 -3.14 3.11; H18 2.86 -1.52 3.77; C19 0.89 -1.90 3.03; O20 1.04 -1.14 2.02; C21 -0.38 -2.34 3.51; H22 -0.39 -2.80 4.49; C23 -1.59 -2.26 2.85; C24 -2.87 -2.73 3.46; H25 -2.75 -3.04 4.50; H26 -3.26 -3.58 2.87; H27 -3.62 -1.93 3.38; O28 -1.72 -1.79 1.62; Si(s) 0.40 -1.38 -1.30; Ni(s) 0.08 0.93 -1.54; Si(s) -1.77 1.26 -0.03; Si(s) 1.91 1.26 0.11; Ni(s) 2.13 -1.17 0.28; Si(s) 1.75 4.95 0.05; Si(s) -1.46 -2.50 0.04"}}, "notes": ["Whatever has over nine atoms other than H is in a wider cell than the rest. Each energy is taken against its own cell's clean slab."], "doubts": ["Some of these results are doubtful; see the notes after them."], "notes_on_the_results": {"doubts": ["The top moves distant atoms of the slab by up to 0.43 Å, so its energy may include a change of the face itself."]}, "run_times": ["a search for a fragment's poses with the learned potential PET-MAD (148 atoms): 2,012 s on 16 vCPUs (Intel Xeon).", "a search for a step's saddles with the learned potential PET-MAD (148 atoms): 5,303 s on 16 vCPUs (Intel Xeon).", "rev-vdW-DF2 search for a saddle and its ends in our DFT code, with the learned potential PET-MAD choosing the steps, 2 runs (148 atoms): 1,587 to 3,788 s each on 16 vCPUs (Intel Xeon).", "rev-vdW-DF2 relaxation of a slab in our DFT code (120 atoms): 128 s on 16 vCPUs (Intel Xeon).", "rev-vdW-DF2 single point on a slab in our DFT code, with a search for lower electronic states, 3 runs (120 to 148 atoms): 95 to 746 s each on 16 vCPUs (AMD EPYC, Intel Xeon).", "r²SCAN+rVV10 single point on a slab in our DFT code, with a search for lower electronic states, 2 runs (120 to 148 atoms): 447 to 472 s each on 16 vCPUs (AMD EPYC, Intel Xeon).", "optB88-vdW single point on a slab in our DFT code, with a search for lower electronic states, 2 runs (120 to 148 atoms): 124 to 134 s each on 16 vCPUs (AMD EPYC).", "RPBE single point on a slab in our DFT code, with a search for lower electronic states, 2 runs (120 to 148 atoms): 62 to 119 s each on 16 vCPUs (AMD EPYC, Intel Xeon).", "searches for saddles and their ends with a learned potential, and not DFT (148 atoms): 42 s on one shared H100.", "rev-vdW-DF2 force constants of an adsorbate by finite differences in our DFT code, 5 runs (148 atoms): 1,314 to 3,199 s each on 16 vCPUs (AMD EPYC, Intel Xeon)."]}